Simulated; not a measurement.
{"formula": "In2AlF9", "space_group": "P321", "property": "Bader charges", "method": {"name": "r²SCAN, with Bader's analysis of the density", "program": "our DFT code", "known_error": "In our tests on over 100 crystals, our DFT code's and VASP's mean charges of an element differed by 0.01 e in the median, and by about 0.3 e at most, in perchlorates, where our DFT code's match a calculation with all the electrons."}, "notes": ["Sites are numbered by element in the order of the structure's list, and are given only where an element's atoms differ by 0.05 e or more.", "A Bader charge is not an oxidation state: in a salt it's usually smaller, and in an alloy it also counts how the atoms share the space.", "Our own script averages the atoms' charges, and gives any maximum of the density on a bond between two like atoms of a non-metal or metalloid to those atoms.", "The remaining notes are on the crystal's structure and ground state.", "The gap of a halide in r²SCAN is typically 25 to 35% too narrow, by our tests."], "values": {"mean_charges_e": {"In": 2.28, "Al": 2.65, "F": -0.8}, "charges_of_unlike_sites_e": {"F1": -0.76, "F2": -0.83}, "mean_basin_volumes_Å3": {"In": 11.0, "Al": 3.0, "F": 15.9}}, "structure": {"cell": {"a": 5.542, "c": 6.933}, "sites": [["In", "2d", "1/3", "2/3", 0.3164], ["Al", "1a", 0, 0, 0], ["F", "3f", 0.5434, 0, 0.5], ["F", "6g", 0.1501, 0.3089, 0.1491]], "relaxed_in": "r²SCAN", "starting_structure": "a calculated one, made by putting other elements into a structure from the Materials Project or the Crystallography Open Database and relaxing it with the learned potential PET-OMat"}, "ground_state": {"method": "r²SCAN", "program": "our DFT code", "energy_above_hull_meV_per_atom": 27, "magnetic_order": "none"}, "notes_on_the_results": {"notes": ["The basins leave out 9% of the cell, where the density is under 0.001 electrons per bohr³."]}, "run_times": {"this_property": ["Our DFT code, r²SCAN single point with Bader charges (12 atoms, 288 k-points): 15 s on 4 vCPUs (AMD EPYC)."]}}